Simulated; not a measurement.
{"formula": "PbS", "space_group": "Fm-3m", "property": "a dopant's or impurity's charge states, levels and formation energy", "of": {"defect": "interstitial Ta"}, "series": ["Guests between the atoms in PbS (Fm-3m)", "Ta between the atoms in different crystals"], "results": {"r²SCAN+rVV10": {"method": {"name": "r²SCAN+rVV10 supercell at one k-point, searched from several starting structures in PBEsol, corrected for its size, and set against HSE06's band edges, with the energies of the states that are stable or nearly so from a larger supercell of 128 atoms at four k-points", "program": "VASP 6.6.1 for the supercells and the alignment of the band edges, and our DFT code for the host's permittivities, gap in HSE06 and competing phases, with our own scripts for the search, the relaxations and the size correction", "known_error": "As it's run here, against 10 measured levels of interstitials (all in Si or Ge), this method was 0.08 eV off on average, or 7% of the gap (18% at worst), where guessing mid-gap is 27% off. Any that it didn't find in the gap (2) count as at its edge. That passed our mark. As it's run here, against 33 measured levels of 4d and 5d metals on a site (21 in Si or Ge), this method was 0.18 eV off on average, or 14% of the gap (35% at worst), and mostly too high, where guessing mid-gap is 26% off. Any that it didn't find in the gap (5) count as at its edge. That passed our mark. For impurities of all sorts it missed our pass mark in Ge, since it lacked over a fifth of the levels and it often mistook the change from one guest to another: 29 levels were 24% of the gap off on average, and mostly too high. The tests of the method as it's run here weren't blind: the calculation, and our rules for which values count, were refined after results on those cases had been seen, though nothing was fitted to them. Formation energies were checked only for 8 interstitial 3d metals in Si, and were 0.43 eV (16%) from measured ones on average, and mostly too low.", "formation_energies": "They are VASP's, all lowered by 0.05 eV, which is our DFT code's difference from it on single points at a charge of +5, each with its own elements. That is because VASP's PAW files here are lighter."}, "values": {"host_band_gap_in_HSE06_eV": 0.8, "stable_charges": [5, 4, 3, 2, 1, 0], "further_charges_may_be_stable": true, "transition_levels": [{"charges": "+5/+4", "rests_on": "a hydrogen-like model with r²SCAN's band mass", "above_valence_band_eV": 0.78, "below_conduction_band_eV": 0.03, "kind": "shallow donor"}, {"charges": "+4/+3", "rests_on": "a hydrogen-like model with r²SCAN's band mass", "above_valence_band_eV": 0.79, "below_conduction_band_eV": 0.02, "kind": "shallow donor"}, {"charges": "+3/+2", "rests_on": "a hydrogen-like model with r²SCAN's band mass", "above_valence_band_eV": 0.8, "below_conduction_band_eV": 0.01, "kind": "shallow donor"}, {"charges": "+2/+1", "rests_on": "a hydrogen-like model with r²SCAN's band mass", "above_valence_band_eV": 0.8, "below_conduction_band_eV": 0.0, "kind": "shallow donor"}, {"charges": "+1/0", "rests_on": "a hydrogen-like model with r²SCAN's band mass", "above_valence_band_eV": 0.8, "below_conduction_band_eV": 0.0, "kind": "shallow donor"}], "formation_energy_with_fermi_level_at_valence_band_top_eV": {"+5": 0.51, "+4": 1.29, "+3": 2.08, "+2": 2.88, "+1": 3.68, "0": 4.48}, "formation_energy_with_fermi_level_in_mid_gap_eV": 2.52, "growth_for_these_energies": {"favours_the_defect": "most", "chemical_potentials_from_elements_at_0_K_eV": {"Ta": -1.4}, "in_equilibrium_with": ["elemental Pb", "solid PbTaS₂ from the Materials Project"]}}, "bader_charges": {"method": "Bader's partition of r²SCAN+rVV10's density in our DFT code, on VASP's structures and spins, in units of e. They are usually much smaller than formal charges.", "by_the_cell's_charge": {"+5": {"guest": 1.99, "nearest_neighbours": [{"element": "S", "count": 4, "mean_charge": -0.96, "in_the_perfect_crystal": -1.06}]}}}, "second_code": {"method": "Our DFT code repeated the stable states in r²SCAN+rVV10 as single points on VASP's structures and spins, with its own PAW files and its own energies of the elements. It then searched each for a lower electronic state, with the spin free and the atoms held. The structures, the band edges, any change in a larger supercell and any hydrogen-like estimate are taken from the first calculation, so those aren't checked.", "formation_energy_from_the_elements_in_mid_gap": {"VASP_eV": 1.18, "dft_eV": 1.12, "difference_as_percent": -4.3}, "search_by_charge": {"+5": "It found no state more than 0.05 eV lower."}}}, "HSE06": {"method": {"name": "HSE06 supercell at one k-point, with the atoms relaxed from where r²SCAN+rVV10 left them after a search in PBEsol, and corrected for its size, with r²SCAN+rVV10's changes of energy in a larger supercell of 128 atoms at four k-points", "program": "Our DFT code, after the semilocal runs in VASP 6.6.1, with our own scripts for the search, the relaxations and the size correction", "known_error": "As it's run here, against 9 measured levels of interstitials (all in Si or Ge), this method was 0.13 eV off on average, or 12% of the gap (28% at worst), where guessing mid-gap is 26% off. Any that it didn't find in the gap (2) count as at its edge. That missed our pass mark, since it lacked over a fifth of the levels. It gave no value for 1 more. As it's run here, against 33 measured levels of 4d and 5d metals on a site (21 in Si or Ge), this method was 0.12 eV off on average, or 10% of the gap (32% at worst), and mostly too high, where guessing mid-gap is 26% off. Any that it didn't find in the gap (6) count as at its edge. That passed our mark. For impurities of all sorts it missed our pass mark in Ge, since it lacked over a fifth of the levels and it often mistook the change from one guest to another: 30 levels were 24% of the gap off on average, and mostly too high. The tests of the method as it's run here weren't blind: the calculation, and our rules for which values count, were refined after results on those cases had been seen, though nothing was fitted to them."}, "values": {"host_band_gap_eV": 0.8, "stable_charges": [5, 4, 3, 2, 1, 0], "further_charges_may_be_stable": true, "transition_levels": [{"charges": "+5/+4", "rests_on": "a hydrogen-like model with r²SCAN's band mass", "above_valence_band_eV": 0.78, "below_conduction_band_eV": 0.03, "kind": "shallow donor"}, {"charges": "+4/+3", "rests_on": "a hydrogen-like model with r²SCAN's band mass", "above_valence_band_eV": 0.79, "below_conduction_band_eV": 0.02, "kind": "shallow donor"}, {"charges": "+3/+2", "rests_on": "a hydrogen-like model with r²SCAN's band mass", "above_valence_band_eV": 0.8, "below_conduction_band_eV": 0.0, "kind": "shallow donor"}, {"charges": "+2/+1", "rests_on": "a hydrogen-like model with r²SCAN's band mass", "above_valence_band_eV": 0.8, "below_conduction_band_eV": 0.0, "kind": "shallow donor"}, {"charges": "+1/0", "rests_on": "a hydrogen-like model with r²SCAN's band mass", "above_valence_band_eV": 0.8, "below_conduction_band_eV": 0.0, "kind": "shallow donor"}]}}, "DD-RSH-CAM": {"method": {"name": "DD-RSH-CAM supercell at one k-point, with the atoms relaxed from where r²SCAN+rVV10 left them after a search in PBEsol, and corrected for its size, with r²SCAN+rVV10's changes of energy in a larger supercell of 128 atoms at four k-points", "program": "Our DFT code, after the semilocal runs in VASP 6.6.1, with our own scripts for the search, the relaxations and the size correction", "known_error": "As it's run here, against 9 measured levels of interstitials (all in Si or Ge), this method was 0.23 eV off on average, or 20% of the gap (54% at worst), and mostly too high, where guessing mid-gap is 26% off. Any that it didn't find in the gap (2) count as at its edge. That missed our pass mark, since it lacked over a fifth of the levels. It gave no value for 1 more. As it's run here, against 31 measured levels of 4d and 5d metals on a site (21 in Si or Ge), this method was 0.17 eV off on average, or 13% of the gap (32% at worst), and mostly too high, where guessing mid-gap is 25% off. Any that it didn't find in the gap (6) count as at its edge. That passed our mark. It gave no value for 2 more. For impurities of all sorts it missed our pass mark in Ge, since it lacked over a fifth of the levels and it often mistook the change from one guest to another: 30 levels were 23% of the gap off on average, and mostly too high. The tests of the method as it's run here weren't blind: the calculation, and our rules for which values count, were refined after results on those cases had been seen, though nothing was fitted to them."}, "values": {"host_band_gap_eV": 0.59, "stable_charges": [5, 4, 3, 2, 1, 0], "further_charges_may_be_stable": true, "transition_levels": [{"charges": "+5/+4", "rests_on": "a hydrogen-like model with r²SCAN's band mass", "above_valence_band_eV": 0.56, "below_conduction_band_eV": 0.03, "kind": "shallow donor"}, {"charges": "+4/+3", "rests_on": "a hydrogen-like model with r²SCAN's band mass", "above_valence_band_eV": 0.57, "below_conduction_band_eV": 0.02, "kind": "shallow donor"}, {"charges": "+3/+2", "rests_on": "a hydrogen-like model with r²SCAN's band mass", "above_valence_band_eV": 0.59, "below_conduction_band_eV": 0.0, "kind": "shallow donor"}, {"charges": "+2/+1", "rests_on": "a hydrogen-like model with r²SCAN's band mass", "above_valence_band_eV": 0.59, "below_conduction_band_eV": 0.0, "kind": "shallow donor"}, {"charges": "+1/0", "rests_on": "a hydrogen-like model with r²SCAN's band mass", "above_valence_band_eV": 0.59, "below_conduction_band_eV": 0.0, "kind": "shallow donor"}]}}}, "agreement": "The functionals r²SCAN+rVV10, HSE06 and DD-RSH-CAM agree that this defect can turn positive (a donor level), and that it is stable at a charge of +5, +4, +3, +2, +1 and 0. A level counts here however deep it is, and needn't dope the crystal. Further charges may be stable in each. Of the levels that can be compared, (+5/+4) differs most: r²SCAN+rVV10, HSE06 and DD-RSH-CAM make it shallow by the same hydrogen-like model, and differ by 3% of the gap. These results aren't independent: the hybrids start from r²SCAN+rVV10's structures and spins, or from each other's, and try no other charge, and r²SCAN+rVV10 takes HSE06's band edges.", "formation_energy_from_the_elements_in_mid_gap": {"about": "The guest comes from its element at 0 K, and any atom that it replaces returns to its own, so no compound limits their chemical potentials. The Fermi level is in the middle of HSE06's gap, and each method has its own lowest charge there. The elements have r²SCAN's structures and magnetic orders in each method, but for weak moments and moves worth under 0.05 eV, and any change that r²SCAN found in a larger supercell is added in each. Unless it's noted otherwise, the r²SCAN and rev-vdW-DF2 values are VASP's, shifted by our DFT code's difference from it on single points in r²SCAN. The HSE06 value comes from the same code and supercells as its levels, with no dispersion forces. The rev-vdW-DF2 value comes from single points in VASP on r²SCAN's structures and spins, at each charge within 0.5 eV of the lowest in r²SCAN. HSE06's and rev-vdW-DF2's formation energies haven't been checked against measurements. HSE06's value rests on elemental Ta, and a hybrid is poorly suited to a metal with partly filled d bands.", "r²SCAN+rVV10": {"program": "VASP, shifted towards our DFT code", "charge": 5, "energy_eV": 1.12}, "HSE06": {"program": "our DFT code", "charge": 5, "energy_eV": 0.98, "by_charge_with_fermi_level_at_valence_band_top_eV": {"+5": -1.03}}, "rev-vdW-DF2": {"program": "VASP, shifted towards our DFT code", "charge": 5, "energy_eV": 1.54}, "agreement": {"on_the_sign": "they agree", "spread_eV": 0.56, "spread_as_percent_of_the_mean_size": 46}}, "explaining_quantities": {"about": "These are for the first supercell, and the charges that came out stable, except those whose energy is only an estimate. Each functional relaxes from the last one's structure, and stops once it's predicted to gain under 8 meV more (16 in r²SCAN, after its first step), so distances may be a few hundredths of an Å off its own minimum, or still the last one's. One k-point can split bonds that should be equal, by as much as 6% for a soft centre in a narrow gap, and so a splitting of that size doesn't show a real distortion. A guest's move off its site may be false too. Orbitals are Kohn–Sham ones at the supercell's one k-point, which misses the band edges, and count from that functional's own valence-band top with no correction for the cell's charge, so they aren't transition levels. The nearest atoms needn't all be bonded.", "host_band_edges_on_r²SCAN+rVV10's_structure_with_the_mean_potentials_aligned": {"r²SCAN+rVV10": {"valence_band_top_eV": 0.0, "conduction_band_bottom_eV": 0.6}, "HSE06": {"valence_band_top_eV": -0.15, "conduction_band_bottom_eV": 0.66}}, "host_static_permittivity_in_r²SCAN_principal_values": [217.1, 217.1, 217.1], "r²SCAN+rVV10": {"moments_and_shares": "within VASP's atomic spheres", "by_charge": {"+5": {"nearest_atoms_Å": {"S": [2.31, 2.31, 2.32, 2.32]}, "largest_move_of_a_host_atom_Å": 0.61, "the_cell's_moment_μB": 0, "highest_filled_orbital": {"eV": -0.49, "percent_on_the_guest": 1}, "lowest_empty_orbital": {"eV": 0.71, "percent_on_the_guest": 11}}}}, "HSE06": {"moments_and_shares": "Hirshfeld's and Voronoi's, in our DFT code", "by_charge": {"+5": {"nearest_atoms_Å": {"S": [2.3, 2.3, 2.31, 2.31]}, "largest_move_of_a_host_atom_Å": 0.6, "the_cell's_moment_μB": 0, "highest_filled_orbital": {"eV": -0.53, "percent_on_the_guest": 0}, "lowest_empty_orbital": {"eV": 0.96, "percent_on_the_guest": 4}}}}, "DD-RSH-CAM": {"moments_and_shares": "Hirshfeld's and Voronoi's, in our DFT code", "by_charge": {"+5": {"nearest_atoms_Å": {"S": [2.3, 2.3, 2.32, 2.32]}, "largest_move_of_a_host_atom_Å": 0.59, "the_cell's_moment_μB": 0, "highest_filled_orbital": {"eV": -0.57, "percent_on_the_guest": 1}, "lowest_empty_orbital": {"eV": 0.78, "percent_on_the_guest": 4}}}}}, "structure": {"host": {"relaxed_in": "r²SCAN+rVV10", "relaxed_by": "our DFT code", "cell": {"a": 5.942}, "sites": [["Pb", "4a", 0, 0, 0], ["S", "4b", 0.5, 0.5, 0.5]], "starting_structure": "a measured one from the Crystallography Open Database"}, "defect_in_r²SCAN+rVV10": {"supercell_vectors_Å": [[8.913, 0.0, -8.913], [0.0, 8.913, -8.913], [8.913, 8.913, 0.0]], "the_16_nearest_atoms_from_the_guest_by_charge_Å": {"+5": [["S", -1.36, -1.27, -1.36], ["S", 1.36, -1.27, 1.36], ["S", 1.33, 1.35, -1.33], ["S", -1.33, 1.35, 1.34], ["Pb", -1.8, -1.84, 1.8], ["Pb", 1.8, -1.84, -1.8], ["Pb", -1.83, 1.85, -1.83], ["Pb", 1.83, 1.86, 1.83], ["S", 1.48, -1.47, -4.49], ["S", 4.49, -1.48, -1.49], ["S", -1.49, -1.48, 4.49], ["S", -4.5, -1.47, 1.49], ["Pb", 1.49, 4.49, -1.49], ["Pb", -1.49, 4.49, 1.49], ["Pb", 1.52, -4.49, 1.52], ["Pb", 4.5, 1.51, -1.52]]}}}, "notes": {"on all the methods": ["Charges from +5 to +1 were calculated, in a supercell of 54 atoms whose images lie 12.6 Å apart. There, at one mean-value k-point, away from Γ, VASP relaxed 49 defect structures with PBEsol, and then, with r²SCAN+rVV10, the best at each charge that the defect held. A relaxation stops, often at its first step in the second functional, once it is predicted to gain under 4 meV more in the first or 8 meV in the second (16 after its first step), and that gain is counted. One that runs out of steps may have up to 50 meV left. The size correction (after Kumagai and Oba) uses a static permittivity of over 200. Of the structures in PBEsol, 36 began from random places, at charges of +5, +4, +3, +2 and +1, and ten of these came to no usable end. Where PBEsol left other forms near the best there, the lowest few were relaxed in r²SCAN+rVV10 too. That stage found no clearly lower state that is counted.", "At a charge of +5, it has 4 S at 2.31 Å.", "Only its likeliest places and some random ones were calculated, so a lower one may have been missed.", "A guest that takes a host atom's site, and leaves that atom between the others, can count as this defect too, but the search often misses such forms. The values aren't compared with those of the two as separate defects, which may cost less.", "Only the nearest neighbours are listed, so longer bonds may be left out.", "Every value leaves out spin–orbit coupling, which in r²SCAN+rVV10 narrows the host's gap by 0.48 eV (82%). It is strong in the 5d shell of Ta, so any level or spin that involves that shell is less sure.", "The host was relaxed with its symmetry kept. On a coarser k-mesh that both codes took, VASP's gap with the supercell's PAW files differs from our DFT code's in HSE06 by +0.011 eV (+1.4%), and in DD-RSH-CAM by +0.051 eV (+8.7%). The conduction-band bottom is set by our DFT code's gap, so depths below it from VASP's cells would change by as much against VASP's own.", "DD-RSH-CAM's share of exact exchange comes from the electronic permittivity in r²SCAN, and wasn't made self-consistent. Fitted to the screening in the random-phase approximation on r²SCAN's bands, its inverse range is 1.22 Å⁻¹.", "Spin–orbit coupling closes the host's gap in r²SCAN, or nearly does, and may invert its bands, so that gap's change may understate how far the edges move.", "The search can still miss a lower structure. In 91 settled defects of a random sample, twelve further random starting structures at each charge that they held lowered the least energy at some Fermi level by over 0.1 eV in 11, in r²SCAN's first supercell. The median of those falls was 0.4 eV (17% of the gap), and the largest 1.9 eV. Counting unstable charges too, 27 of 424 states fell by over 0.1 eV. This record's values include no such further random structures.", "To scale any error here, 0.1 eV is 12% of this crystal's gap in HSE06. The tests and other runs of ours that the methods' notes cite mostly used earlier builds of the programs."], "on r²SCAN+rVV10": ["Aligned by the mean electrostatic potential, HSE06's valence-band top lies 0.15 eV below r²SCAN+rVV10's, and its conduction-band bottom 0.06 eV above r²SCAN+rVV10's, whose gap is 0.60 eV with the supercell's settings. Unless it is said below, a deep level stays put while those edges move, so its depth changes by that edge's shift.", "With r²SCAN+rVV10, VASP also relaxed the states that are stable or nearly so in a larger supercell, of 128 atoms whose images lie 16.8 Å apart, and corrected them likewise. That changed their energies by −0.13 eV at +5, −0.04 eV at +4, +0.18 eV at +3 and +0.31 eV at +2. In that cell they and the perfect crystal were last relaxed with four k-points in place of one, which by itself changed their energies by up to 0.03 eV, except that a state with a trapped or a widely spread carrier kept one, and takes that change from a state without it. The results include those changes, while the structures are the first cell's. Any other charge takes the change of the nearest one that was repeated. Counting from the valence-band top, the first cell alone gave (+5/+2) at 0.70 eV; (+2/+1) not settled; (+1/0) not settled. A still larger cell might move the formation energy by up to as much again, either way.", "The level (+5/+4) is shallow: no deeper state of its electron was found by a search that began in PBEsol, and a hydrogen-like model with a calculated band mass of 0.19 free-electron masses binds it by roughly 0.025 eV. The level (+4/+3) is shallow: no deeper state of its electron was found by a search that began in PBEsol, and a hydrogen-like model with a calculated band mass of 0.19 free-electron masses binds it by roughly 0.016 eV. The level (+3/+2) is shallow: no deeper state of its electron was found by a search that began in PBEsol, and a hydrogen-like model with a calculated band mass of 0.19 free-electron masses binds it by under 0.01 eV. The level (+2/+1) is shallow: no deeper state of its electron was found by a search that began in PBEsol, and a hydrogen-like model with a calculated band mass of 0.19 free-electron masses binds it by under 0.01 eV. The level (+1/0) is shallow: no supercell had that charge, and a hydrogen-like model with a calculated band mass of 0.19 free-electron masses binds it by under 0.01 eV.", "From its element at 0 K, whatever else that would form, it costs 1.40 eV less.", "Where Ta has a partly filled d or f shell, its levels are less sure, since r²SCAN misplaces such a shell. No run was made at a charge of 0, so a deeper state there isn't ruled out. No run was made at a negative charge, since the search stops where PBEsol shows no level of the defect's own for more electrons, so such a state isn't ruled out. At a charge of +5 the correction for the cell's size is 1.1 eV. It takes the charge as a point, and hasn't been tested here at so high a charge, so what rests on that state is less sure than usual.", "The chemical potentials rest on energies at 0 K in r²SCAN+rVV10, by our DFT code, of the elements, the host and any competing phases, each relaxed within its symmetry and searched for lower magnetic states in small cells. Those phases were picked from lists of known and predicted crystals by earlier calculations and learned potentials' estimates, so one may have been missed. Unmeasured cells that seem to be only the host with a little of the guest weren't counted."], "on HSE06": ["Our DFT code then relaxed the perfect cell and seven of the defect's structures in HSE06, on the same lattice but without dispersion forces. The perfect cell's atoms hardly moved. The valence-band top is the perfect cell's highest level, moved by HSE06's step from its k-point to the true top, and the gap of 0.8 eV is HSE06's by our DFT code.", "At each structure's end our DFT code searched for a lower electronic state, with the net spin free. The atoms were held in that search, so it can miss a state that is lower only once they have moved. For the states that count it found none more than 0.03 eV lower.", "With r²SCAN+rVV10, VASP also relaxed the states that are stable or nearly so in a larger supercell, of 128 atoms whose images lie 16.8 Å apart, and corrected them likewise. That changed their energies by −0.13 eV at +5, −0.04 eV at +4, +0.18 eV at +3 and +0.31 eV at +2. In that cell they and the perfect crystal were last relaxed with four k-points in place of one, which by itself changed their energies by up to 0.03 eV, except that a state with a trapped or a widely spread carrier kept one, and takes that change from a state without it. HSE06 wasn't run in that cell, and its energies at those charges are given the same changes. Any other charge takes the change of the nearest one that was repeated.", "As the Fermi level rises through the gap, the defect's charge goes from +5 to +4, then +3, then +2, then +1, then 0. (+5/+4) is shallow: no deeper state of its electron was found, and a hydrogen-like model with a calculated band mass of 0.19 free-electron masses binds it by roughly 0.025 eV. (+4/+3) is shallow: no deeper state of its electron was found, and a hydrogen-like model with a calculated band mass of 0.19 free-electron masses binds it by roughly 0.016 eV. (+3/+2) is shallow: no deeper state of its electron was found, and a hydrogen-like model with a calculated band mass of 0.19 free-electron masses binds it by under 0.01 eV. (+2/+1) is shallow: no deeper state of its electron was found, and a hydrogen-like model with a calculated band mass of 0.19 free-electron masses binds it by under 0.01 eV. (+1/0) is shallow: no supercell had that charge, and a hydrogen-like model with a calculated band mass of 0.19 free-electron masses binds it by under 0.01 eV. No negative state was found to be stable in the gap.", "Counting from the valence-band top, the study from r²SCAN+rVV10's energies, in the same gap, has (+5/+4) shallow, about 0.025 eV from the conduction-band bottom by a hydrogen-like model; (+4/+3) shallow, about 0.016 eV from the conduction-band bottom by a hydrogen-like model; (+3/+2) shallow, under 0.01 eV from the conduction-band bottom by a hydrogen-like model; (+2/+1) shallow, under 0.01 eV from the conduction-band bottom by a hydrogen-like model; (+1/0) shallow, under 0.01 eV from the conduction-band bottom by a hydrogen-like model.", "At a charge of +1 it can rearrange, but the best such structure that was found misses being stable by 0.45 eV where it comes nearest: it has 4 S at 2.26 to 2.59 Å, and one Pb atom has moved 0.9 Å away from it.", "The defect's own relaxation in HSE06 gained 0.02 eV at +5, 0.03 eV at +4, 0.03 eV at +3, 0.04 eV at +2 and 0.03 eV at +1.", "Where Ta has a partly filled d or f shell, its levels are less sure, since its starting structures and spins come from semilocal functionals, and a hybrid too can misplace such a shell. No run was made at a charge of 0, so a deeper state there isn't ruled out. No run was made at a negative charge, since the search stops where PBEsol shows no level of the defect's own for more electrons, so such a state isn't ruled out. At a charge of +5 the correction for the cell's size is 0.7 eV. It takes the charge as a point, and hasn't been tested here at so high a charge, so what rests on that state is less sure than usual.", "These further numbers aren't settled. Another state at a charge of +1 isn't counted, since some of the charge is in a band. If it is counted, then by HSE06's own states, at +5, +4, +3, +2 and +1, (+2/+1) lies 0.18 eV inside the conduction band. The energy of so spread an electron depends on the cell. At its one k-point, the perfect crystal's lowest empty level lies 0.35 eV above the conduction-band bottom, and the electron gains up to 0.09 eV by exchange with itself.", "A shallow level's depth isn't the hybrid's own, since the model takes the mass and permittivity that the study in r²SCAN used."], "on DD-RSH-CAM": ["Our DFT code then relaxed the perfect cell and seven of the defect's structures in DD-RSH-CAM, on the same lattice but without dispersion forces. The perfect cell's atoms hardly moved. The valence-band top is the perfect cell's highest level, moved by DD-RSH-CAM's step from its k-point to the true top, and the gap of 0.6 eV is DD-RSH-CAM's by our DFT code. DD-RSH-CAM's share of exact exchange falls from 100% at short range to 7% at long range, which is the inverse of the crystal's electronic permittivity, and is half way between at 0.4 Å.", "At each structure's end our DFT code searched for a lower electronic state, with the net spin free. The atoms were held in that search, so it can miss a state that is lower only once they have moved. For the states that count it found none more than 0.03 eV lower.", "With r²SCAN+rVV10, VASP also relaxed the states that are stable or nearly so in a larger supercell, of 128 atoms whose images lie 16.8 Å apart, and corrected them likewise. That changed their energies by −0.13 eV at +5, −0.04 eV at +4, +0.18 eV at +3 and +0.31 eV at +2. In that cell they and the perfect crystal were last relaxed with four k-points in place of one, which by itself changed their energies by up to 0.03 eV, except that a state with a trapped or a widely spread carrier kept one, and takes that change from a state without it. DD-RSH-CAM wasn't run in that cell, and its energies at those charges are given the same changes. Any other charge takes the change of the nearest one that was repeated.", "As the Fermi level rises through the gap, the defect's charge goes from +5 to +4, then +3, then +2, then +1, then 0. (+5/+4) is shallow: no deeper state of its electron was found, and a hydrogen-like model with a calculated band mass of 0.19 free-electron masses binds it by roughly 0.025 eV. (+4/+3) is shallow: no deeper state of its electron was found, and a hydrogen-like model with a calculated band mass of 0.19 free-electron masses binds it by roughly 0.016 eV. (+3/+2) is shallow: no deeper state of its electron was found, and a hydrogen-like model with a calculated band mass of 0.19 free-electron masses binds it by under 0.01 eV. (+2/+1) is shallow: no deeper state of its electron was found, and a hydrogen-like model with a calculated band mass of 0.19 free-electron masses binds it by under 0.01 eV. (+1/0) is shallow: no supercell had that charge, and a hydrogen-like model with a calculated band mass of 0.19 free-electron masses binds it by under 0.01 eV. No negative state was found to be stable in the gap.", "Counting from the valence-band top, the study from r²SCAN+rVV10's energies, in HSE06's gap of 0.8 eV, has (+5/+4) shallow, about 0.025 eV from the conduction-band bottom by a hydrogen-like model; (+4/+3) shallow, about 0.016 eV from the conduction-band bottom by a hydrogen-like model; (+3/+2) shallow, under 0.01 eV from the conduction-band bottom by a hydrogen-like model; (+2/+1) shallow, under 0.01 eV from the conduction-band bottom by a hydrogen-like model; (+1/0) shallow, under 0.01 eV from the conduction-band bottom by a hydrogen-like model.", "At a charge of +1 it can rearrange, but the best such structure that was found misses being stable by 0.61 eV where it comes nearest: it has 4 S at 2.27 to 2.54 Å, and one Pb atom has moved 0.9 Å away from it.", "The defect's own relaxation in DD-RSH-CAM gained 0.02 eV at +5, 0.02 eV at +4, 0.02 eV at +3, 0.02 eV at +2 and 0.02 eV at +1.", "Where Ta has a partly filled d or f shell, its levels are less sure, since its starting structures and spins come from semilocal functionals, and a hybrid too can misplace such a shell. No run was made at a charge of 0, so a deeper state there isn't ruled out. No run was made at a negative charge, since the search stops where PBEsol shows no level of the defect's own for more electrons, so such a state isn't ruled out. At a charge of +5 the correction for the cell's size is 0.7 eV. It takes the charge as a point, and hasn't been tested here at so high a charge, so what rests on that state is less sure than usual.", "A shallow level's depth isn't the hybrid's own, since the model takes the mass and permittivity that the study in r²SCAN used."]}, "run_times": ["HSE06 single point, with a search for lower states, in our DFT code (54 atoms): 236 s on 8 vCPUs (AMD EPYC).", "HSE06 relaxation, with a search for lower states, in our DFT code, 8 runs (54 to 55 atoms): 85 to 2,597 s each on 8 vCPUs (AMD EPYC, Intel Xeon).", "HSE06 band edges of the host in our DFT code (2 atoms): 5 s on 16 vCPUs (AMD EPYC).", "DD-RSH-CAM single point, with a search for lower states, in our DFT code (54 atoms): 211 s on 8 vCPUs (AMD EPYC).", "DD-RSH-CAM relaxation, with a search for lower states, in our DFT code, 8 runs (54 to 55 atoms): 161 to 2,394 s each on 8 vCPUs (AMD EPYC, Intel Xeon).", "DD-RSH-CAM band edges of the host in our DFT code (2 atoms): 6 s on 16 vCPUs (AMD EPYC).", "HSE06 single point of a reference in our DFT code (1 atoms): 13 s on 8 vCPUs (AMD EPYC).", "r²SCAN+rVV10 single point, with a search for lower states, in our DFT code, 2 runs (54 to 55 atoms): 29 to 64 s each on 8 vCPUs (AMD EPYC, Intel Xeon).", "r²SCAN+rVV10 single point of a reference in our DFT code (1 atoms): 6 s on 8 vCPUs (Intel Xeon)."]}